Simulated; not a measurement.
{"formula": "La2ZnVO6", "space_group": "P2_1/c", "property": "electric field gradients and quadrupole couplings", "method": {"name": "r²SCAN+U (U = 1 eV on V)", "program": "dft", "known_error": "In our tests on 74 crystals, none a known magnet or with a U, 83 quadrupole couplings lay typically 10% from the measured ones, but small ones can be far off, and in four salts with nearly degenerate d orbitals Fe's Mössbauer splittings were mostly 1.6 to 3 times too large."}, "notes": ["The gradients are for atoms at rest. Vzz is the tensor's principal value of largest size. A coupling is the size of eQVzz/h, for the isotope's tabulated quadrupole moment Q (Stone, IAEA, INDC(NDS)-0833, 2021). A site's number counts its element's sites in the structure's order.", "The gradients are those of the magnetic state, whose order, uneven filling of the orbitals or slight distortion can give a site a gradient or an asymmetry that the structure's symmetry forbids. Where it makes a site's atoms differ, the largest is given. An NQR line leaves out the hyperfine field of that order, which would split it.", "The remaining notes are on the crystal's structure and ground state.", "r²SCAN+U can choose the wrong magnetic order, or give one to a crystal that really has none.", "A U can give moments to a compound with one d electron that really has none, as it does the metal SrVO₃, and VO₂, whose ions really pair."], "caution": "Some of these results are doubtful; see the notes after them.", "structure": {"cell": {"a": 5.573, "b": 5.636, "c": 9.528, "beta": 125.62}, "sites": [["La", "4e", 0.2385, 0.0376, 0.7495], ["Zn", "2a", 0, 0, 0], ["V", "2d", 0.5, 0, 0.5], ["O", "4e", 0.1792, 0.2063, 0.4587], ["O", "4e", 0.2502, 0.7199, 0.4561], ["O", "4e", 0.342, 0.015, 0.2651]], "relaxed_in": "r²SCAN+U (U = 1 eV on V)", "starting_structure": "a calculated one from the Alexandria database"}, "values": {"sites": {"La": {"Vzz_1e21_V_per_m2": -9.55, "asymmetry": 0.88, "isotope": "139La", "quadrupole_coupling_size_MHz": 47.6, "highest_NQR_line_MHz": 9.35}, "Zn": {"Vzz_1e21_V_per_m2": 1.45, "asymmetry": 0.27, "isotope": "67Zn", "quadrupole_coupling_size_MHz": 4.28, "highest_NQR_line_MHz": 1.26}, "V": {"Vzz_1e21_V_per_m2": 5.34, "asymmetry": 0.17, "Vzz_axis": "towards a neighbouring O", "isotope": "51V", "quadrupole_coupling_size_MHz": 6.72, "highest_NQR_line_MHz": 1.43}, "O1": {"Vzz_1e21_V_per_m2": 3.63, "asymmetry": 0.76, "isotope": "17O", "quadrupole_coupling_size_MHz": 2.25, "highest_NQR_line_MHz": 0.619}, "O2": {"Vzz_1e21_V_per_m2": 3.81, "asymmetry": 0.43, "isotope": "17O", "quadrupole_coupling_size_MHz": 2.36, "highest_NQR_line_MHz": 0.684}, "O3": {"Vzz_1e21_V_per_m2": 2.02, "asymmetry": 0.49, "isotope": "17O", "quadrupole_coupling_size_MHz": 1.25, "highest_NQR_line_MHz": 0.36}}}, "ground_state": {"method": "r²SCAN+U", "program": "dft", "energy_above_hull_meV_per_atom": 1, "magnetic_order": "antiferromagnetic"}, "notes_on_the_results": {"notes": ["By Löwdin's projections, V's d orbitals hold 3.17 electrons, and dxy + dx²−y² − (dxz + dyz)/2 − dz² is +0.61, with z along the axis of Vzz. These counts move charge from anions to cations, so they compare only between sites with like neighbours, and to about 0.03 electron. A positive imbalance makes Vzz more positive, but uneven p orbitals, which aren't counted, often outweigh it.", "Where the asymmetry is near 1, Vzz's sign and axis say little.", "The remaining notes are on the crystal's structure and ground state.", "The electrons with a U may settle in several states, and this is the lowest that a search found in this cell."]}, "run_times": {"this_property": ["r²SCAN+U single point with electric field gradients (40 atoms, 96 k-points, spin-polarised): 82 s on 16 vCPUs (AMD EPYC).", "r²SCAN+U single point (40 atoms, 96 k-points, spin-polarised): 1.8 min on 16 vCPUs (AMD EPYC).", "Together these used 51 vCPU-minutes."]}}